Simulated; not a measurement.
{"formula": "YAl3", "space_group": "P6_3/mmc", "property": "relaxed structure and formation energy", "method": {"name": "r²SCAN", "program": "dft", "known_error": "On alloys and other crystals with few anions or none in our tests, it missed measured formation enthalpies by 0.05 eV per atom and volumes by 1.5% on average. Its competing phases and elements may have used any of our builds. Put on one zero, their energies agreed within 0.13 meV per atom in nine of ten, but about one magnetic run in fifty ended in another state."}, "notes": ["A learned potential took the relaxation's first steps, and DFT finished it. No distortion of lower symmetry was looked for, except any that an order of spins or orbitals brings, so the crystal may be unstable against one.", "The hull is built from a list of measured and predicted phases of these elements, in the same method. Most of those were relaxed by a learned potential and then loosely by DFT, which in a few left the potential's cell as it was.", "In our tests the cohesive energies of 22 transition metals missed by 0.4 eV per atom on average, and a compound carries its elements' errors in proportion.", "The states at the Fermi level are averaged over about 0.1 eV.", "A label such as Y1 counts that element's sites, in the structure's order.", "A crystal with this formula and space group has been made, but this one began from another, predicted structure, and needn't have the same arrangement of atoms.", "The formation energy is relative to hcp Y (ferromagnetic in r²SCAN, unlike the real metal; the moments lower that metal by about 40 meV per Y atom) and fcc Al."], "values": {"formation_energy_eV_per_atom": -0.453, "energy_above_hull_meV_per_atom": 15, "cohesive_energy_eV_per_atom": 4.18, "band_gap_eV": 0.0, "states_at_fermi_level_per_eV_per_atom": 0.25, "unenhanced_sommerfeld_coefficient_mJ_per_K2_per_mol_of_atoms": 0.58, "density_g_per_cm3": 3.66, "volume_Å3_per_atom": 19.25, "magnetic_order": "none", "dimensions_of_bonding": 3, "is_polar": false, "nearest_neighbours_Å": {"Al–Al": 2.73, "Y–Al": 2.96}, "neighbours": {"Y1": "12 Al (6 at 3.06 and 6 at 3.08 Å) [cuboctahedron]", "Y2": "12 Al (6 at 2.96 and 6 at 3.06 Å) [anticuboctahedron]", "Al1": "8 Al (4 at 2.91 and 4 at 3.06 Å) and 4 Y (2 at 2.96 and 2 at 3.06 Å) [cuboctahedron]", "Al2": "6 Al (2 at 2.73 and 4 at 2.91 Å) and 4 Y (2 at 3.06 and 2 at 3.08 Å)"}, "lowest_mixture_of_other_formulas": [{"formula": "YAl4", "space_group": "Imma", "share_of_atoms": 0.625, "formation_energy_eV_per_atom": -0.357, "structure_is_by_analogy": true}, {"formula": "YAl2", "space_group": "Fd-3m", "share_of_atoms": 0.375, "formation_energy_eV_per_atom": -0.581, "structure_is_from": "the Materials Project"}], "energy_above_that_mixture_meV_per_atom": -12}, "measured": ["Measured on Al3Y (hexagonal, high-temperature): density 3.6 g/cm³."], "structure": {"cell": {"a": 6.111, "c": 9.521}, "sites": [["Y", "2a", 0, 0, 0], ["Y", "2c", "1/3", "2/3", 0.25], ["Al", "6g", 0.5, 0, 0], ["Al", "6h", 0.8156, 0.6312, 0.25]], "relaxed_in": "r²SCAN", "before_relaxation": {"source": "a guess, made by putting other elements into another crystal's structure, and relaxing or resizing it with learned potentials", "space_group": "P6_3/mmc", "cell": {"a": 6.114, "c": 9.582}, "sites": [["Y", "2a", 0, 0, 0], ["Y", "2c", "1/3", "2/3", 0.25], ["Al", "6g", 0.5, 0, 0], ["Al", "6h", 0.8154, 0.6308, 0.25]]}}, "notes_on_the_results": {"notes": ["The crystal lies 15 meV per atom above another structure of this formula, one from the Materials Project in space group P6_3/mmc too but with its atoms arranged differently. That structure has a formation energy of −0.468 eV per atom and 19.6 Å³ per atom, and is listed with 8 atoms in its primitive cell. On its own mesh of k-points, that structure's gap is zero in r²SCAN.", "The relaxed crystal is itself among the listed phases.", "No moments survive from a start with parallel spins.", "Its electrons could fill whole bands, but these overlap the next by at least 1.67 eV."]}, "run_times": {"relaxation_and_ground_state": ["The learned potential PET-MAD, first guess at the structure, which DFT may not use (16 atoms): 14 s on 4 vCPUs (AMD EPYC).", "r²SCAN single point, 4 runs (16 atoms): from 10 s (144 k-points, light settings) to 26 s (384 k-points) on 4 vCPUs (Intel Xeon), summing to 69 s.", "r²SCAN relaxation (16 atoms, 144 k-points, 5 steps): 7 s on 16 vCPUs (Intel Xeon).", "r²SCAN single point with band energies (16 atoms, 196 k-points, bands at 88 k-points): 5 s on 16 vCPUs (AMD EPYC).", "Together these used 8.7 vCPU-minutes."]}}